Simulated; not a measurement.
{"formula": "SrWO4", "space_group": "I4_1/a", "property": "relaxed structure and ground state", "method": {"name": "r²SCAN0", "program": "dft", "in_general": "The crystal is relaxed with density functional theory in a plane-wave PAW code, using r²SCAN0, a hybrid of r²SCAN with a quarter of exact exchange, with spin. DFT starts from a learned potential's guess (PET-MAD or PET-OMat) where that lies near the starting structure, and from the starting structure too where the guess goes far. A few collinear magnetic orders are tried wherever a moment survives, and the relaxation keeps the starting symmetry unless such an order lowers it. All this is at 0 K, for perfectly ordered crystals, without zero-point energy, spin–orbit coupling, a Hubbard U or long-range dispersion forces. Here r²SCAN relaxes each crystal first and searches its magnetic orders. r²SCAN0 then relaxes it again on a coarser k-mesh, and its energy is corrected to the usual mesh by the change that r²SCAN shows between the two. In HSE06, where we tested it, that leaves an error of about 2 meV per atom in an insulator, and up to 20 in a metal. Where both functionals give a crystal no moments and a gap of over 0.15 eV, and r²SCAN shows that the coarser mesh displaces its structure, that is corrected in the same way."}, "values": {"volume_Å3_per_atom": 14.48, "density_g_per_cm3": 6.41, "formation_energy_eV_per_atom": -2.835, "band_gap_eV": 7.32, "least_direct_gap_eV": 7.32, "magnetic_order": "none"}, "structure": {"origin_choice": 2, "cell": {"a": 5.411, "c": 11.87}, "sites": [["Sr", "4a", 0, 0.25, 0.125], ["W", "4b", 0, 0.25, 0.625], ["O", "16f", 0.1406, 0.016, 0.7074]], "relaxed_in": "r²SCAN0", "starting_structure": "a calculated one from the Materials Project", "before_relaxation": {"space_group": "I4_1/a", "origin_choice": 2, "cell": {"a": 5.44, "c": 11.94}, "sites": [["Sr", "4a", 0, 0.25, 0.125], ["W", "4b", 0, 0.25, 0.625], ["O", "16f", 0.1422, 0.0144, 0.708]]}}, "notes_on_the_results": {"notes": ["Relaxed SrWO₄: space group I4_1/a, 12 atoms in the primitive cell, 14.48 Å³ per atom, 6.41 g/cm³", "Neighbours: Sr has 8 O (4 at 2.57 and 4 at 2.61 Å) [SrO₈ triangular dodecahedron]. W has 4 O at 1.77 Å [WO₄ tetrahedron]. O has 1 W at 1.77 Å and 2 Sr at 2.57 and 2.61 Å. The shortest Sr–W distance is 3.83 Å.", "Formation energy: −2.835 eV per atom, from fcc Sr (space group Fm-3m, ferromagnetic in the lowest state that our search found in r²SCAN0, unlike the real metal), bcc W (space group Im-3m) and O₂ molecules.", "Magnetism: no moments.", "r²SCAN had relaxed the crystal to 14.66 Å³ per atom.", "Band gap (r²SCAN0): 7.32 eV, direct, at Γ. On this structure r²SCAN's gap is 5.12 eV, and direct."]}, "run_times": {"this_calculation": ["r²SCAN single point, 4 runs (12 atoms): from 3 s (16 k-points) to 19 s (245 k-points) on 4 vCPUs, summing to 33 s.", "r²SCAN relaxation (12 atoms, 75 k-points, 5 steps): 6 s on 4 vCPUs (AMD EPYC).", "r²SCAN0 relaxation (12 atoms, 16 k-points, 5 steps): 29 s on 16 vCPUs (Intel Xeon).", "r²SCAN single point with band energies, 2 runs (12 atoms, 75 k-points): 4 s (bands at 3 k-points) and 6 s (bands at 49 k-points) on 4 vCPUs (AMD EPYC).", "r²SCAN0 single point with band energies (12 atoms, 32 k-points, bands at 1 k-point): 20 s on 16 vCPUs (Intel Xeon).", "Together these used 16 vCPU-minutes."]}}